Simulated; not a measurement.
{"formula": "C14H6CoKN2O8", "space_group": "I4_1/a", "property": "spin–orbit splittings at the band edges", "method": {"name": "r²SCAN with spin–orbit coupling", "program": "dft", "known_error": "In our tests on 11 semiconductors with no atom heavier than tellurium, r²SCAN's split-off energies were typically 5% under the measured ones (in Carrier and Wei, arXiv:cond-mat/0403409), while its gaps are usually too narrow, and its spin splittings have had only one test against measurement (Sakano et al., arXiv:1205.3005)."}, "notes": ["The bands, and so the gap, were made self-consistent with spin–orbit coupling, with no atom moved.", "The crystal has an inversion, which with time reversal keeps every level twofold, so no band's spins are split.", "The remaining notes are on the crystal's structure and ground state.", "The gap in r²SCAN+rVV10 is typically 20 to 30% too narrow, by our tests."], "values": {"r²SCAN_gap_without_the_coupling_eV": 2.69, "r²SCAN_gap_with_the_coupling_eV": 2.68, "valence_top_at": "Γ", "conduction_bottom_at": "Γ", "valence_spin_splitting_meV": 0, "valence_spin_splitting_coefficient_α_eV_Å": 0, "conduction_spin_splitting_meV": 0, "conduction_spin_splitting_coefficient_α_eV_Å": 0}, "structure": {"origin_choice": 2, "cell": {"a": 6.816, "c": 28.42}, "sites": [["K", "4a", 0, 0.25, 0.125], ["Co", "4b", 0, 0.25, 0.625], ["C", "8e", 0, 0.25, 0.4655], ["C", "16f", 0.0648, 0.0907, 0.7114], ["C", "16f", 0.0659, 0.0844, 0.7602], ["C", "16f", 0.1399, 0.4431, 0.3233], ["O", "16f", 0.041, 0.029, 0.9392], ["O", "16f", 0.1198, -0.0031, 0.633], ["N", "8e", 0, 0.25, 0.5606], ["H", "8e", 0, 0.25, 0.4273], ["H", "16f", 0.1208, 0.4546, 0.2222]], "relaxed_in": "r²SCAN+rVV10", "starting_structure": "a measured one from the Crystallography Open Database"}, "ground_state": {"method": "r²SCAN+rVV10", "program": "dft", "energy_above_hull_meV_per_atom": 175, "magnetic_order": "none"}, "notes_on_the_results": {"notes": ["Without the coupling, neither edge is a threefold level that lies clear of the other bands, so no split-off energy is given."]}, "run_times": {"this_property": ["r²SCAN single point, 2 runs (64 atoms): 9 s (25 k-points) and 13 s (64 k-points) on 16 vCPUs (AMD EPYC).", "r²SCAN single point with band energies, 2 runs (64 atoms, 25 k-points): 10 s (bands at 3 k-points) and 18 s (bands at 20 k-points) on 16 vCPUs (AMD EPYC).", "r²SCAN+SOC single point with band energies (64 atoms, 25 k-points, with a search for the band edges over many further k-points): 32 s on 16 vCPUs (AMD EPYC).", "Together these used 22 vCPU-minutes."]}}